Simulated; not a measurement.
{"formula": "Tl3WBr6", "space_group": "P2_1/c", "property": "electric field gradients and quadrupole couplings", "method": {"name": "r²SCAN+U+rVV10 (U = 3 eV on W)", "program": "dft", "known_error": "In our tests on 74 crystals, none a known magnet or with a U, 83 quadrupole couplings lay typically 10% from the measured ones, but small ones can be far off, and in four salts with nearly degenerate d orbitals Fe's Mössbauer splittings were mostly 1.6 to 3 times too large."}, "notes": ["The gradients are for atoms at rest. Vzz is the tensor's principal value of largest size. A coupling is the size of eQVzz/h, for the isotope's tabulated quadrupole moment Q (Stone, IAEA, INDC(NDS)-0833, 2021). A site's number counts its element's sites in the structure's order.", "Spin–orbit coupling is left out, which can move the gradients at and beside Tl and W. In our tests it moved some heavy elements' by next to nothing, and Bi's in Bi₂Se₃ by over half.", "We haven't compared a gradient at Tl1, Tl2 and W with measurement, so the known error doesn't cover it.", "The gradients are those of the magnetic state, whose order, uneven filling of the orbitals or slight distortion can give a site a gradient or an asymmetry that the structure's symmetry forbids. Where it makes a site's atoms differ, the largest is given. An NQR line leaves out the hyperfine field of that order, which would split it.", "The remaining notes are on the crystal's structure and ground state.", "The magnetic orders were compared without spin–orbit coupling, which is strong on W, and can change which is lowest.", "r²SCAN+U+rVV10 can choose the wrong magnetic order, or give one to a crystal that really has none."], "caution": "Some of these results are doubtful; see the notes after them.", "structure": {"cell": {"a": 7.115, "b": 8.484, "c": 12.389, "beta": 120}, "sites": [["Tl", "2a", 0, 0, 0], ["Tl", "4e", 0.1938, 0.0963, 0.7502], ["W", "2d", 0.5, 0, 0.5], ["Br", "4e", 0.1488, 0.1509, 0.4599], ["Br", "4e", 0.2927, 0.7298, 0.4302], ["Br", "4e", 0.4117, 0.0583, 0.2719]], "relaxed_in": "r²SCAN+U+rVV10 (U = 3 eV on W)", "starting_structure": "a guess, made by putting other elements into a known structure and scaling its cell"}, "values": {"sites": {"Tl1": {"Vzz_1e21_V_per_m2": 6.54, "asymmetry": 0.57}, "Tl2": {"Vzz_1e21_V_per_m2": 4.42, "asymmetry": 0.84}, "W": {"Vzz_1e21_V_per_m2": -1.31, "asymmetry": 0.6}, "Br1": {"Vzz_1e21_V_per_m2": 21.5, "asymmetry": 0.16, "Vzz_axis": "towards a neighbouring W", "isotope": "79Br", "quadrupole_coupling_size_MHz": 161, "highest_NQR_line_MHz": 80.6}, "Br2": {"Vzz_1e21_V_per_m2": 24.8, "asymmetry": 0.18, "Vzz_axis": "towards a neighbouring W", "isotope": "79Br", "quadrupole_coupling_size_MHz": 185, "highest_NQR_line_MHz": 93.0}, "Br3": {"Vzz_1e21_V_per_m2": 20.5, "asymmetry": 0.46, "Vzz_axis": "towards a neighbouring W", "isotope": "79Br", "quadrupole_coupling_size_MHz": 153, "highest_NQR_line_MHz": 79.1}}}, "ground_state": {"method": "r²SCAN+U+rVV10", "program": "dft", "energy_above_hull_meV_per_atom": 0, "magnetic_order": "antiferromagnetic"}, "notes_on_the_results": {"notes": ["By Löwdin's projections, Br1's p orbital along the axis of Vzz holds 1.67 electrons, and the two across it 1.84 each on average; Br2's p orbital along the axis of Vzz holds 1.65 electrons, and the two across it 1.87 each on average; Br3's p orbital along the axis of Vzz holds 1.67 electrons, and the two across it 1.84 each on average. These counts move charge from anions to cations, so they compare only between sites with like neighbours, and to about 0.03 electron. In our tests such counts followed large changes of a gradient, but not always those of about 10%.", "Where the asymmetry is near 1, Vzz's sign and axis say little.", "The remaining notes are on the crystal's structure and ground state.", "The spins lie 7.1 Å or more apart and hardly couple, so they would be paramagnetic at all but the lowest temperatures.", "The ground state's band edges weren't searched for again with spin–orbit coupling, so its gap with that may be too wide.", "The gap in r²SCAN+U+rVV10 may be too narrow, but a U on Mo or W can also open a gap in a crystal that is really a metal."]}, "run_times": {"this_property": ["r²SCAN+U+rVV10 single point with electric field gradients (40 atoms, 36 k-points, spin-polarised): 5.1 min on 16 vCPUs (Intel Xeon).", "r²SCAN+U+rVV10 single point (40 atoms, 36 k-points, spin-polarised): 5.0 min on 16 vCPUs (Intel Xeon).", "Together these used 2.7 vCPU-hours."]}}